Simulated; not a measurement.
{"formula": "Hf3CAs", "space_group": "Cmcm", "property": "plasma frequency and Fermi velocity", "method": {"name": "r²SCAN", "program": "The DFT code and BoltzTraP2 26.3.1", "known_error": "In our tests on 28 metals, its plasma frequencies missed the measured ones by 13% in the median and were mostly too high, most of all in the magnets Fe and FeSn, at 1.7 and 2.6 times the measured."}, "notes": ["BoltzTraP2 interpolated the bands from 238 irreducible k-points. The sums over the Fermi surface are at 300 K, without spin–orbit coupling. The plasma frequency is Drude's, unscreened. All electrons are taken to have one mean free path λ, which isn't calculated. Correlations that make electrons heavier are left out."], "values": {"plasma_frequency_eV": 3.32, "rms_fermi_velocity_1e5_m_per_s": 4.44, "resistivity_times_mean_free_path_1e-16_ohm_m2": 20.9, "lowest_plasma_frequency_eV": 2.75, "highest_plasma_frequency_eV": 4.17, "resistivity_times_mean_free_path_along_best_axis_1e-16_ohm_m2": 13.5, "resistivity_times_mean_free_path_along_worst_axis_1e-16_ohm_m2": 29.4}, "structure": {"cell": {"a": 3.451, "b": 11.051, "c": 8.657}, "sites": [["Hf", "4c", 0, 0.058, 0.25], ["Hf", "8f", 0, 0.3694, 0.0562], ["C", "4a", 0, 0, 0], ["As", "4c", 0, 0.7457, 0.25]], "relaxed_in": "r²SCAN", "starting_structure": "a calculated one from the Alexandria database"}, "ground_state": {"method": "r²SCAN", "program": "dft", "energy_above_hull_meV_per_atom": 0, "magnetic_order": "none"}, "notes_on_the_results": {"notes": ["The plasma frequency is 4.17 eV along a, 2.86 along c and 2.75 along b, with a root mean square of 3.32. On their own k-mesh, these sums have 0.35 states per eV and atom at the Fermi level.", "The resistivity times λ is 13.5 × 10⁻¹⁶ Ω m² along a, 28.1 along b and 29.4 along c, with a harmonic mean of 20.9."]}, "run_times": {"this_property": ["r²SCAN single point with band energies, 3 runs (10 atoms, 288 k-points): from 12 s (bands at 88 k-points) to 20 s (bands at 320 k-points) on 16 vCPUs (AMD EPYC), summing to 48 s.", "BoltzTraP2, band interpolation and Boltzmann transport, 2 runs (10 atoms, 5 bands): 2 s (88 irreducible k-points) and 3 s (238 irreducible k-points) on 4 vCPUs (Intel Xeon).", "Together these used 13 vCPU-minutes."]}}